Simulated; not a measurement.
{"series": "exchange with a surface group, as the face changes (reaction: H₂(g) + Cl* → H* + HCl(g); crystal: GaN; cover of the other sites: none; other atom's group: H; at a surface Ga atom)", "what_changes": "the face", "about": "These values are gathered from the members' own records, and the series may have further members that aren't given here. A pair of members is compared in the methods that have both. The methods disagree on it if two put it in opposite orders, each by more than any stated margin, and it's otherwise too close to tell if one is within that margin. Signs are counted likewise. A percentage is null where the mean size is within the margin. Agreement between methods doesn't show that they're right.", "quantities": [{"quantity": "the largest rise on the whole way from the reactants to the products, any desorption included, in eV", "methods_and_checks": ["Plane-wave PAW DFT on slabs in the DFT code, with no zero-point terms. A learned potential proposed the structures, r²SCAN+rVV10 converged them, and any other method is a single point on those. This sort of step hasn't been checked against measurements. Where 17 of our saddles' energies from the gas were set against experiments, mostly for small molecules on silicon and metals, r²SCAN+rVV10 was off by 0.38 eV on average (70% of their mean size), and too low in 16. On the same structures the error was 0.30 eV (55%) in rev-vdW-DF2, 0.28 eV (51%) in RPBE. RPBE has no dispersion term, so can put a state that dispersion binds, as it does a large adsorbed molecule, far too high. The methods' agreement is therefore also counted without it."], "members": [{"member": "(10-10)", "r²SCAN+rVV10": 1.43, "HSE06-D3(BJ)": 1.44, "rev-vdW-DF2": 1.27, "RPBE": 0.94, "ωB97M-V": 1.4}, {"member": "(11-20)", "note": "Its own record lists a doubt. In its lowest product the fragment is on a neighbouring Ga atom, and the group's own site is bare, so the reaction energy includes any difference between those sites.", "r²SCAN+rVV10": 1.4, "HSE06-D3(BJ)": 1.41, "rev-vdW-DF2": 1.22, "RPBE": 1.19, "ωB97M-V": 1.37}], "agreement": {"margin": 0.03, "all methods but RPBE": {"on_each_member's_sign": {"agree": 2, "disagree": 0}, "on_each_pair's_order": {"agree": 0, "disagree": 0, "too_close_to_tell": 1}}, "all methods": {"on_each_member's_sign": {"agree": 2, "disagree": 0}, "on_each_pair's_order": {"agree": 0, "disagree": 1}}, "HSE06-D3(BJ) against r²SCAN+rVV10": {"on_each_member's_sign": {"agree": 2, "disagree": 0}, "on_each_pair's_order": {"agree": 0, "disagree": 0, "too_close_to_tell": 1}, "mean_difference": 0.01, "mean_absolute_difference_as_percent_of_the_mean_size": 0.7, "mean_absolute_difference_in_changes_between_members_as_percent_of_their_mean_size": 0.0}, "rev-vdW-DF2 against r²SCAN+rVV10": {"on_each_member's_sign": {"agree": 2, "disagree": 0}, "on_each_pair's_order": {"agree": 0, "disagree": 0, "too_close_to_tell": 1}, "mean_difference": -0.17, "mean_absolute_difference_as_percent_of_the_mean_size": 12.0, "mean_absolute_difference_in_changes_between_members_as_percent_of_their_mean_size": 66.7}, "ωB97M-V against r²SCAN+rVV10": {"on_each_member's_sign": {"agree": 2, "disagree": 0}, "on_each_pair's_order": {"agree": 0, "disagree": 0, "too_close_to_tell": 1}, "mean_difference": -0.03, "mean_absolute_difference_as_percent_of_the_mean_size": 2.1, "mean_absolute_difference_in_changes_between_members_as_percent_of_their_mean_size": 0.0}, "RPBE against r²SCAN+rVV10": {"on_each_member's_sign": {"agree": 2, "disagree": 0}, "on_each_pair's_order": {"agree": 0, "disagree": 0, "too_close_to_tell": 1}, "mean_difference": -0.35, "mean_absolute_difference_as_percent_of_the_mean_size": 24.7, "mean_absolute_difference_in_changes_between_members_as_percent_of_their_mean_size": 933.3}}}, {"quantity": "the adsorption energy, in eV", "methods_and_checks": ["Plane-wave PAW DFT on slabs in the DFT code, with no zero-point terms. A learned potential proposed the structures, r²SCAN+rVV10 converged them, and any other method is a single point on those. This sort of step hasn't been checked against measurements. Where 17 of our saddles' energies from the gas were set against experiments, mostly for small molecules on silicon and metals, r²SCAN+rVV10 was off by 0.38 eV on average (70% of their mean size), and too low in 16. On the same structures the error was 0.30 eV (55%) in rev-vdW-DF2, 0.28 eV (51%) in RPBE. RPBE has no dispersion term, so can put a state that dispersion binds, as it does a large adsorbed molecule, far too high. The methods' agreement is therefore also counted without it."], "members": [{"member": "(10-10)", "r²SCAN+rVV10": -0.19, "HSE06-D3(BJ)": -0.21, "rev-vdW-DF2": -0.13, "RPBE": 0.06, "ωB97M-V": -0.21}, {"member": "(11-20)", "note": "Its own record lists a doubt. In its lowest product the fragment is on a neighbouring Ga atom, and the group's own site is bare, so the reaction energy includes any difference between those sites.", "r²SCAN+rVV10": -0.2, "HSE06-D3(BJ)": -0.21, "rev-vdW-DF2": -0.12, "RPBE": 0.08, "ωB97M-V": -0.21}], "agreement": {"margin": 0.03, "all methods but RPBE": {"on_each_member's_sign": {"agree": 2, "disagree": 0}, "on_each_pair's_order": {"agree": 0, "disagree": 0, "too_close_to_tell": 1}}, "all methods": {"on_each_member's_sign": {"agree": 0, "disagree": 2}, "on_each_pair's_order": {"agree": 0, "disagree": 0, "too_close_to_tell": 1}}, "HSE06-D3(BJ) against r²SCAN+rVV10": {"on_each_member's_sign": {"agree": 2, "disagree": 0}, "on_each_pair's_order": {"agree": 0, "disagree": 0, "too_close_to_tell": 1}, "mean_difference": -0.015, "mean_absolute_difference_as_percent_of_the_mean_size": 7.7, "mean_absolute_difference_in_changes_between_members_as_percent_of_their_mean_size": null}, "rev-vdW-DF2 against r²SCAN+rVV10": {"on_each_member's_sign": {"agree": 2, "disagree": 0}, "on_each_pair's_order": {"agree": 0, "disagree": 0, "too_close_to_tell": 1}, "mean_difference": 0.07, "mean_absolute_difference_as_percent_of_the_mean_size": 35.9, "mean_absolute_difference_in_changes_between_members_as_percent_of_their_mean_size": null}, "ωB97M-V against r²SCAN+rVV10": {"on_each_member's_sign": {"agree": 2, "disagree": 0}, "on_each_pair's_order": {"agree": 0, "disagree": 0, "too_close_to_tell": 1}, "mean_difference": -0.015, "mean_absolute_difference_as_percent_of_the_mean_size": 7.7, "mean_absolute_difference_in_changes_between_members_as_percent_of_their_mean_size": null}, "RPBE against r²SCAN+rVV10": {"on_each_member's_sign": {"agree": 0, "disagree": 2}, "on_each_pair's_order": {"agree": 0, "disagree": 0, "too_close_to_tell": 1}, "mean_difference": 0.265, "mean_absolute_difference_as_percent_of_the_mean_size": 135.9, "mean_absolute_difference_in_changes_between_members_as_percent_of_their_mean_size": null}}}, {"quantity": "the reaction energy, in eV", "methods_and_checks": ["Plane-wave PAW DFT on slabs in the DFT code, with no zero-point terms. A learned potential proposed the structures, r²SCAN+rVV10 converged them, and any other method is a single point on those. This sort of step hasn't been checked against measurements. Where 17 of our saddles' energies from the gas were set against experiments, mostly for small molecules on silicon and metals, r²SCAN+rVV10 was off by 0.38 eV on average (70% of their mean size), and too low in 16. On the same structures the error was 0.30 eV (55%) in rev-vdW-DF2, 0.28 eV (51%) in RPBE. RPBE has no dispersion term, so can put a state that dispersion binds, as it does a large adsorbed molecule, far too high. The methods' agreement is therefore also counted without it."], "members": [{"member": "(10-10)", "r²SCAN+rVV10": 1.24, "HSE06-D3(BJ)": 1.23, "rev-vdW-DF2": 1.14, "RPBE": 0.94, "ωB97M-V": 1.2}, {"member": "(11-20)", "note": "Its own record lists a doubt. In its lowest product the fragment is on a neighbouring Ga atom, and the group's own site is bare, so the reaction energy includes any difference between those sites.", "r²SCAN+rVV10": 1.05, "HSE06-D3(BJ)": 1.06, "rev-vdW-DF2": 0.96, "RPBE": 0.76, "ωB97M-V": 1.01}], "agreement": {"margin": 0.03, "all methods but RPBE": {"on_each_member's_sign": {"agree": 2, "disagree": 0}, "on_each_pair's_order": {"agree": 1, "disagree": 0}}, "all methods": {"on_each_member's_sign": {"agree": 2, "disagree": 0}, "on_each_pair's_order": {"agree": 1, "disagree": 0}}, "HSE06-D3(BJ) against r²SCAN+rVV10": {"on_each_member's_sign": {"agree": 2, "disagree": 0}, "on_each_pair's_order": {"agree": 1, "disagree": 0}, "mean_difference": 0.0, "mean_absolute_difference_as_percent_of_the_mean_size": 0.9, "mean_absolute_difference_in_changes_between_members_as_percent_of_their_mean_size": 10.5}, "rev-vdW-DF2 against r²SCAN+rVV10": {"on_each_member's_sign": {"agree": 2, "disagree": 0}, "on_each_pair's_order": {"agree": 1, "disagree": 0}, "mean_difference": -0.095, "mean_absolute_difference_as_percent_of_the_mean_size": 8.3, "mean_absolute_difference_in_changes_between_members_as_percent_of_their_mean_size": 5.3}, "ωB97M-V against r²SCAN+rVV10": {"on_each_member's_sign": {"agree": 2, "disagree": 0}, "on_each_pair's_order": {"agree": 1, "disagree": 0}, "mean_difference": -0.04, "mean_absolute_difference_as_percent_of_the_mean_size": 3.5, "mean_absolute_difference_in_changes_between_members_as_percent_of_their_mean_size": 0.0}, "RPBE against r²SCAN+rVV10": {"on_each_member's_sign": {"agree": 2, "disagree": 0}, "on_each_pair's_order": {"agree": 1, "disagree": 0}, "mean_difference": -0.295, "mean_absolute_difference_as_percent_of_the_mean_size": 25.8, "mean_absolute_difference_in_changes_between_members_as_percent_of_their_mean_size": 5.3}}}]}